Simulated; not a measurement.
{"formula": "Na3YU2Te6", "space_group": "C2/m", "property": "altermagnetism and spin splitting", "method": {"name": "r²SCAN+rVV10", "program": "dft", "known_error": "Its classing of a given order agreed with a second analysis for all 137 antiferromagnets in our tests, so it is as sure as the calculated order and structure."}, "notes": ["These values belong to the calculated collinear order, which may well not be the real one, and another order would have others.", "The values leave out spin–orbit coupling.", "The remaining notes are on the crystal's structure and ground state.", "A partly filled 5f shell has several states in r²SCAN, and a calculation can end in one that is up to 0.1 eV per atom above the lowest, with another gap and another ranking of the magnetic orders.", "The moments on uranium are the spins alone, without the orbital moment, which opposes the spin and is usually as large or larger. The real moments on uranium, and their order, may be quite different, or they may vanish.", "The ground state's band edges weren't searched for again with spin–orbit coupling, so its gap with that may be too wide. The ground state's two gaps alone don't show whether spin–orbit coupling has inverted the bands.", "With spin–orbit coupling a gap in r²SCAN+rVV10 is usually too narrow, unless the bands are inverted, so it needn't be nearer the real one than the gap without.", "r²SCAN+rVV10 can choose the wrong magnetic order, or give one to a crystal that really has none."], "caution": "The crystal's structure or ground state is in some doubt; see the notes after the results.", "structure": {"cell": {"a": 7.763, "b": 13.448, "c": 7.874, "beta": 109.2}, "sites": [["Na", "2a", 0, 0, 0], ["Na", "4g", 0, 0.3316, 0], ["Y", "2d", 0, 0.5, 0.5], ["U", "4h", 0, 0.1666, 0.5], ["Te", "4i", 0.2542, 0, 0.7406], ["Te", "8j", 0.2435, 0.3369, 0.7411]], "relaxed_in": "r²SCAN+rVV10", "starting_structure": "a calculated one from the Alexandria database"}, "values": {"is_altermagnet": false, "largest_spin_moment_within_a_sphere_μB": 2.78}, "ground_state": {"method": "r²SCAN+rVV10", "program": "dft", "energy_above_hull_meV_per_atom": 2, "magnetic_order": "antiferromagnetic"}, "notes_on_the_results": {"notes": ["In the calculated order, spins are opposed in 1/3 of the U–U pairs at 4.48 Å. The real crystal's pattern can be another.", "It isn't an altermagnet, since a translation takes one spin's atoms to the other's, which makes the two spins' bands the same at every k-point. None of the orders that were searched is one.", "The remaining notes are on the crystal's structure and ground state.", "In r²SCAN+rVV10, a gap as narrow as this crystal's is often half the real one, or less."]}}